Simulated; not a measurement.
{"formula": "C11H9Cl2NO6", "space_group": "P-1", "property": "refractive index and optical absorption", "method": {"name": "r²SCAN+rVV10 by independent particles, moved to HSE06's gap, without excitons, local fields, phonons or spin–orbit coupling", "program": "dft", "known_error": "In our tests on three crystals of molecules or rare-gas atoms the refractive index was 6 to 9% too high, partly because their relaxed cells are denser than the measured ones."}, "notes": ["Local fields, which are strong in a molecule or a molecular ion, would lower the index most along its bonds, and can halve the birefringence, though they hardly changed a carbonate's.", "The onsets rest on HSE06's gap, which is too narrow in such crystals, and leave out excitons, which lower a real edge and so take back much of that error, or reverse it. In our two tests, that gap lay 0.3 and 0.4 eV above the measured edge of absorption.", "Coordinates of k are in the reciprocal axes of the conventional cell."], "caution": "The crystal's structure or ground state is in some doubt; see the notes after the results.", "structure": {"cell": {"a": 7.342, "b": 9.613, "c": 9.844, "alpha": 87.93, "beta": 67.39, "gamma": 66.86}, "sites": [["C", "2i", 0.2257, 0.1883, 0.1043], ["C", "2i", 0.2275, 0.2895, 0.9994], ["C", "2i", 0.2294, 0.0473, 0.0688], ["C", "2i", 0.2363, 0.0103, 0.9322], ["C", "2i", 0.2357, 0.1146, 0.8317], ["C", "2i", 0.2382, 0.5582, 0.6268], ["C", "2i", 0.2431, 0.7171, 0.608], ["C", "2i", 0.2514, 0.476, 0.5059], ["C", "2i", 0.2591, 0.7728, 0.4677], ["C", "2i", 0.264, 0.5336, 0.3716], ["C", "2i", 0.264, 0.6892, 0.3566], ["H", "2i", 0.2276, 0.4005, 0.0154], ["H", "2i", 0.2282, 0.9685, 0.1504], ["H", "2i", 0.2319, 0.3292, 0.7955], ["H", "2i", 0.2377, 0.3144, 0.2489], ["H", "2i", 0.2401, 0.0933, 0.7234], ["H", "2i", 0.2421, 0.9013, 0.9019], ["H", "2i", 0.2438, 0.6305, 0.9048], ["H", "2i", 0.2695, 0.6704, 0.1594], ["H", "2i", 0.4632, 0.5873, 0.9099], ["O", "2i", 0.2196, 0.2184, 0.2368], ["O", "2i", 0.2252, 0.5124, 0.7489], ["O", "2i", 0.2326, 0.788, 0.7132], ["O", "2i", 0.27, 0.7412, 0.2302], ["O", "2i", 0.2758, 0.4665, 0.2591], ["O", "2i", 0.3115, 0.6177, 0.975], ["N", "2i", 0.2315, 0.2489, 0.8687], ["Cl", "2i", 0.249, 0.2972, 0.5238], ["Cl", "2i", 0.2672, 0.9485, 0.4435]], "relaxed_in": "r²SCAN+rVV10", "starting_structure": "a measured one from the Crystallography Open Database"}, "values": {"refractive_index_at_long_wavelengths": 1.9, "electronic_permittivity": 3.61, "refractive_index_at_589_nm": 2.08, "refractive_index_at_589_nm_by_polarisation": {"nearly perpendicular to the bc plane": 1.74, "at 16° from b": 2.02, "at 14° from c": 2.42}, "birefringence_at_long_wavelengths": 0.578, "birefringence_at_589_nm": 0.676, "abbe_number": null, "onset_of_direct_absorption_at_1_per_μm_eV": 2.31, "onset_above_band_gap_eV": 0.02, "onset_of_direct_absorption_at_10_per_μm_eV": 3.0, "direct_absorption_at_589_nm_per_μm": 0, "efficiency_of_an_ideal_solar_cell_0.5_μm_thick_by_direct_absorption_percent": 14.1}, "ground_state": {"method": "r²SCAN+rVV10", "program": "dft", "energy_above_hull_meV_per_atom": 262, "magnetic_order": "none"}, "notes_on_the_results": {"notes": ["Every transition is moved up by 0.76 eV, which makes the least direct gap 2.31 eV, as in HSE06. The band gap in HSE06 is 2.29 eV, and without phonons nothing is absorbed between the two.", "The transition across r²SCAN+rVV10's least direct gap, at the zone-boundary point k = (0.5, 0, 0.5), is weak: its Kane energy 2|p|²/m is 0.14 eV, as a mean over polarisations. No transition at that point up to 3.0 eV higher has a mean Kane energy of 1 eV.", "Some polarisation reaches 1 per μm at 2.31 eV, and each has done so by 2.62 eV. But they don't all reach it at once until 3.53 eV.", "Up to 9 eV, the mean ε₂, smoothed by 0.1 eV, has 6 peaks, of which the lowest in energy and the most prominent are 0.96 at 2.5 eV, 3.3 at 3.3 eV, 1.5 at 4.4 eV and 4.7 at 6.1 eV.", "The mean index doesn't rise from 656 nm to 486, where it is 2.02 and 1.97, so it has no Abbe number.", "Sunlight (AM1.5G) offers 9.1 mA/cm² above the band gap of 2.29 eV, of which a film 500 nm thick on a mirror, with no reflection at its front, absorbs 7.7. With only the radiative loss of a perfect absorber with that gap, a film's efficiency would be 14.1%.", "The remaining notes are on the crystal's structure and ground state.", "In our tests on crystals of molecules, so narrow a gap in r²SCAN+rVV10 was typically 25 to 40% narrower than HSE06's, which may itself be too narrow."]}, "run_times": {"this_property": ["HSE06 single point with band energies (58 atoms, 18 k-points, bands at 7 k-points): 40 s on 32 vCPUs (Intel Xeon).", "r²SCAN+rVV10 single point with independent-particle optics (58 atoms, 36 k-points, 249 bands, k·p interpolation between the k-points): 47 s on 16 vCPUs (Intel Xeon).", "r²SCAN+rVV10 single point with independent-particle optics (58 atoms, 36 k-points, 1 k-point for the optics, 76 empty bands): 39 s on 16 vCPUs (Intel Xeon).", "Together these used 44 vCPU-minutes."]}}